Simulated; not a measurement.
{"title": "Selective deposition: H₂ [hydrogen] on what Mo(NtBu)₂(NMe₂)₂ [bis(tert-butylimido)bis(dimethylamido)molybdenum] leaves on amorphous Al₂O₃ with 7.2 OH per nm²", "notation": "A star marks what is bound to the surface. NtBu is tert-butylimido and NMe₂ is dimethylamido. Where an atom is called the face's, it may be the fragment's.", "series": [{"series": "Selective deposition: H₂ [hydrogen] on what Mo(NtBu)₂(NMe₂)₂ [bis(tert-butylimido)bis(dimethylamido)molybdenum] leaves on each surface", "what_changes": "the surface"}, {"series": "Selective deposition: H₂ [hydrogen] on what each precursor leaves on amorphous Al₂O₃ with 7.2 OH per nm²", "what_changes": "the precursor"}, {"series": "Selective deposition: each co-reactant on what Mo(NtBu)₂(NMe₂)₂ [bis(tert-butylimido)bis(dimethylamido)molybdenum] leaves on amorphous Al₂O₃ with 7.2 OH per nm²", "what_changes": "the co-reactant"}], "method": {"slab": "The slab was cut from a glass that the learned potential PET-MAD-S 1.6 quenched from the melt, and that r²SCAN+rVV10 relaxed to zero stress. Its lower part is held, and carries three split water molecules. That potential placed the water, and annealed the slab, and r²SCAN+rVV10 then chose among several forms. The cell holds 2 copies of that patch, and the counts and areas in its description are for one. It carries the product of the fastest first reaction that was found, O–H* + Mo(NtBu)₂(NMe₂)₂ → O–Mo(NtBu)₂(NMe₂)* + HNMe₂. For this record DFT relaxed all but the 104 held atoms of the slab's 259 (Al₇₂MoC₁₀H₅₁N₃O₁₂₂), in a periodic cell of 14.95 by 14.84 Å at 92° (2.22 nm²) that is 32.5 Å high.", "dft": "Plane-wave PAW DFT, with a cutoff of 540 eV (around which the plane waves fade out), the Γ point alone, Gaussian smearing of 0.01 eV and a dipole correction. Each gas is one molecule in a box, at the same cutoff. Structures were converged on r²SCAN+rVV10's own forces, to 0.03 eV/Å unless a doubt says otherwise, by our optimiser, in which a learned potential only chooses the next point. Each energy is then a single point with a search for lower electronic states, magnetic ones included. The values in HSE06-D3(BJ), optB88-vdW, rev-vdW-DF2 and ωB97M-V are such single points on r²SCAN+rVV10's structures, and not those methods' own minima or saddles.", "search_for_poses": "The bound state is the lowest unreacted one that the searches for reactions met, so only places near the reacting sites were tried.", "search_for_reactions": "The sorts of reaction were chosen by rule, from the molecule's groups and the face's sites. Each was searched with the potential PET-MAD (PET-MAD-S 1.6, learned from r²SCAN without spin), with D3(BJ) added, from many docked starts at a few sites of each kind, by climbing from half-made bonds and by driving them. A second search with a learned potential proposed further paths. DFT followed the likeliest paths of the likeliest sorts, going by their tops and by how firmly their products are held. A product is its own path's, and a lower one may lie at another site. A saddle has a negative curvature in DFT, and was followed down on both sides. No barrier was searched for between the gas, the bound state and a path's own start. A lower path, or another reaction altogether, may exist.", "warnings": "The optimiser's points go through the program's interface for dynamics, which can warn of a trajectory's energy whenever the search jumps to an unrelated structure. A real change of electronic state at a given structure shows against its single point, and is then listed as a doubt.", "states": "All of these are r²SCAN+rVV10's, unless a key names another method. An atom's number is its place in the cell, and a bonded neighbour is any atom within about 1.3 times the sum of the covalent radii, which at a saddle can be a mere contact. Energies count from the surface before the step, with any arriving gas far away. An imaginary wavenumber is from DFT's curvature along a direction that the optimiser's model gave, so its size is a lower limit. A slab's gap and edges are those of the whole thin slab at its k-points, surface states and underside included, so they aren't the material's own. Where a molecule has no bound empty level, its LUMO is a state of its box. The dipole is the whole cell's, and is positive where its positive end is on top. Lists of vibrations hold the other atoms still, and so can give a smaller imaginary one. Positions are those of the molecule and the atoms that hold it, with the vacuum along +z."}, "known_errors": ["This method's transition states missed our check against measurements: r²SCAN+rVV10 put 18 of 19, mostly of small molecules on silicon and metals, lower against the gas than experiments do, and was off by 0.38 eV on average (76% of their mean size, or 3.7 decades in a rate at 250 °C), and rev-vdW-DF2 by 0.30 eV (59%). A second check judged r²SCAN+rVV10's mean errors by pass marks that we fixed beforehand. Its measurements are mostly of small molecules, and its desorptions mostly of weakly bound ones, near 200 K. The 55 free-energy barriers to desorption from metals were 22% off, mostly too high, which passes, but is no better than guessing one value for all (rev-vdW-DF2 was 30% off, mostly too low, and misses). Without Au and Ag r²SCAN+rVV10's error is 32%, which would miss. The 31 on bare oxides and graphite were 18% off, which passes (rev-vdW-DF2 was 29% off, and misses). The 20 prefactors of desorption were 1.5 decades off, mostly too high, which only just passes, but is no better than guessing one value for all. The 16 free-energy barriers to a first reaction on metals were 26% off, mostly too low, which misses (rev-vdW-DF2 was 26% off, mostly too low, and misses). The 14 free-energy barriers to a layer's decomposition on metals were 51% off, mostly too high, which misses, and is no better than guessing one value for all (rev-vdW-DF2 was 50% off, and misses). The worst was four times too high, in a perfect layer that left its fragments no free site, and 3 more layers gave no value. The 10 chances that a precursor reacts at a collision were 4.2 decades off, too high in 8, which misses, and is no better than guessing one value for all (rev-vdW-DF2 was 4.0 decades off, too high in 8, and misses). About half of those references are our estimates from the dose that saturates a face, whereas the calculation is for its best site. The 12 chances that H₂ or CH₄ reacts at a collision with a metal were 1.6 decades off, too high in 12, which passes (rev-vdW-DF2 was 1.0 decades off, too high in 10, and passes). The 43 full layers' densities were 27% off, which misses. On metals the outcome was right for 42 of 43 molecules that react on heating, and 18 of 27 that leave whole, which misses. Another 5 of its slowest cases hadn't ended. No rate was checked for a precursor of Mo, Ru or Hf, on a native oxide, or for any precursor on a layer.", "In r²SCAN+rVV10, 39 bound states moved by 0.02 eV on average (1% of the binding), and by 0.2 eV at most. The tops of 34 fastest reactions moved by 0.11 eV (11% of the barrier): four were lower by 0.1 to 0.5 eV, and three were higher, the worst by 0.8 and 1.2 eV. Once a slower reaction's top fell by 0.5 eV, which made it the fastest. Both searches share their potentials and their rules for sites, so they can miss the same path.", "Outside the rates, energies are electronic ones, extrapolated to no smearing, with no zero-point, thermal or entropy terms and no spin–orbit coupling. They hold for this slab and coverage, and the slab's size wasn't varied for this case.", "The face is one ideal slab, without steps, defects or impurities other than any that its description names, and it carries one such molecule in each cell.", "These are calculated steps on ideal slabs, and no forecast of whether or where a film grows, even where the methods agree. A rule that we built on such steps called 22 of 50 published cases of selective deposition rightly (44%), where always saying “no selectivity” gets 25.", "The Al₂O₃ slab isn't in its lowest form. The values here count from the slab as it was prepared, unless they say otherwise."], "doubts": ["This is one patch of 1.1 nm² of one glass, whose sites differ from each other and from other patches'.", "The fragment is taken as given. By r²SCAN+rVV10 at 250 °C and 10 Pa it forms at 10^4.1 s⁻¹ for each site. That first reaction has doubts of its own.", "Some of these results are doubtful; see the notes after them."], "binding": {"value": {"quantity": "adsorption energy, which is negative where it binds. With its sign turned it's the barrier to desorption, if none lies in the way of adsorption", "eV": {"r²SCAN+rVV10": -0.08, "HSE06-D3(BJ)": -0.1, "optB88-vdW": -0.1, "rev-vdW-DF2": -0.08, "ωB97M-V": -0.09}, "agreement": "The slab's 5 methods with dispersion agree on the sign, and span 0.02 eV, about a value near zero."}, "held_by": "no bond or hydrogen bond, going by distances", "shortest_distances_Å": {"its H to the face's O": 2.41}, "states": {"the surface alone": {"bonded_neighbours_Å": {"Al149": "O210 1.72, O179 1.79, O153 1.88, O199 1.90, O158 2.10", "O210": "H213 0.96, Al149 1.72"}, "bader_charges_e": {"Al149": 2.59, "O210": -1.43}, "gap_eV": {"r²SCAN+rVV10": 3.43, "HSE06-D3(BJ)": 4.43}, "band_edges_from_the_vacuum_eV": {"r²SCAN+rVV10": {"highest_filled": -5.58, "lowest_empty": -2.15}, "HSE06-D3(BJ)": {"highest_filled": -6.18, "lowest_empty": -1.75}}, "dipole_e_Å": 0.12}, "the free molecule": {"bonded_neighbours_Å": {"H260": "H261 0.74"}, "bader_charges_e": {"H260": 0.0}, "homo_lumo_gap_eV": {"r²SCAN+rVV10": 10.91, "HSE06-D3(BJ)": 11.49}}, "the bound molecule": {"bonded_neighbours_Å": {"Al149": "O210 1.73, O179 1.79, O153 1.88, O199 1.90, O158 2.09", "O210": "H213 0.96, Al149 1.73", "H260": "H261 0.75"}, "bader_charges_e": {"Al149": 2.59, "O210": -1.43, "H260": 0.05, "sum over the atoms from the gas": -0.01}, "gap_eV": {"r²SCAN+rVV10": 3.43, "HSE06-D3(BJ)": 4.43}, "dipole_e_Å": 0.14}}, "vibrations": {"method": "r²SCAN+rVV10, harmonic, with imaginary wavenumbers written as negative", "moving_atoms": "H2", "zero_point_energy_less_the_reactants_eV": 0.07, "wavenumbers_per_cm": [4316, 443, 425, 205, 107, 53]}, "positions_Å": "Al149 2.14 13.91 15.86; O153 0.84 14.89 14.92; O158 1.45 12.64 14.34; O179 3.71 13.17 15.42; O199 2.50 15.70 16.42; O210 1.43 13.23 17.28; H213 1.34 12.28 17.35; H260 1.92 14.68 19.15; H261 2.11 15.16 19.69"}, "notes_on_the_binding": ["HSE06-D3(BJ)'s values are less sure, since the program warned of the surface alone and the bound molecule (dispersion reference change)."], "reactions": [{"sort": "transfer of its hydrogen to the fragment's NMe₂", "equation": "Mo(NtBu)₂(NMe₂)* + H₂ → MoH(NtBu)₂* + HNMe₂", "reacting_bonds": {"where_the_path's_search_began": "at the grafted Mo, with the molecule's hydrogen going straight to the NMe₂", "bonds_to_form": ["H261–N252", "Mo222–H260"], "bonds_to_break": ["H260–H261"], "bonds_free_to_break_or_stay": ["Al177–N252", "Mo222–N252"]}, "outcome": "One saddle was found on the path. The product has a lower form, which DFT relaxed from another start, and the way to it wasn't calculated.", "values": [{"quantity": "barrier, from the bound molecule to the highest saddle", "eV": {"r²SCAN+rVV10": 1.28, "HSE06-D3(BJ)": 1.49, "optB88-vdW": 1.33, "rev-vdW-DF2": 1.29, "ωB97M-V": 1.52}, "agreement": "The slab's 5 methods with dispersion span 0.24 eV, or 19% of r²SCAN+rVV10's value."}, {"quantity": "energy of the highest saddle, from the reactants apart", "eV": {"r²SCAN+rVV10": 1.2, "HSE06-D3(BJ)": 1.39, "optB88-vdW": 1.23, "rev-vdW-DF2": 1.21, "ωB97M-V": 1.43}, "agreement": "The slab's 5 methods with dispersion agree on the sign, and span 0.23 eV, or 19% of r²SCAN+rVV10's value."}, {"quantity": "reaction energy with all the products on the surface, from the reactants apart", "eV": {"r²SCAN+rVV10": 0.11, "HSE06-D3(BJ)": 0.01, "optB88-vdW": 0.2, "rev-vdW-DF2": 0.17, "ωB97M-V": -0.01}, "agreement": "The slab's 5 methods with dispersion lie on both sides of zero, and span 0.21 eV, or 191% of r²SCAN+rVV10's value."}, {"quantity": "reaction energy with the by-product in the gas, from the reactants apart", "eV": {"r²SCAN+rVV10": 1.35, "HSE06-D3(BJ)": 1.18, "optB88-vdW": 1.48, "rev-vdW-DF2": 1.3, "ωB97M-V": 1.29}, "agreement": "The slab's 5 methods with dispersion agree on the sign, and span 0.30 eV, or 22% of r²SCAN+rVV10's value."}, {"quantity": "the same, with the product in its settled form", "eV": {"r²SCAN+rVV10": 0.94, "HSE06-D3(BJ)": 0.88, "optB88-vdW": 1.06, "rev-vdW-DF2": 0.9, "ωB97M-V": 0.91}, "agreement": "The slab's 5 methods with dispersion agree on the sign, and span 0.18 eV, or 19% of r²SCAN+rVV10's value."}, {"quantity": "desorption energy of the by-product, which includes the surface's relaxation afterwards, with no barrier searched for", "eV": {"r²SCAN+rVV10": 1.24, "HSE06-D3(BJ)": 1.17, "optB88-vdW": 1.29, "rev-vdW-DF2": 1.13, "ωB97M-V": 1.3}, "agreement": "The slab's 5 methods with dispersion agree on the sign, and span 0.17 eV, or 14% of r²SCAN+rVV10's value."}], "notes": ["Where two minima follow each other on the path, the saddle between them wasn't located. They can differ in conformation or in bonding.", "HSE06-D3(BJ)'s values are less sure, since the program warned of the surface before the step, the path's start and the saddle (dispersion reference change)."], "states": [{"state": "the path's start", "is": "a minimum", "energy_eV": -0.08, "lengths_Å": {"H261–N252": 4.99, "Mo222–H260": 6.1, "H260–H261": 0.75, "Al177–N252": 2.01, "Mo222–N252": 2.16}, "bonded_neighbours_Å": {"Al177": "O179 1.84, O141 1.86, O161 1.89, O155 1.98, O111 2.25, N252 2.01", "Mo222": "N227 1.74, N241 1.75, N252 2.16, O141 2.03, O204 2.15", "N252": "C251 1.47, C253 1.47, Al177 2.01, Mo222 2.16", "H260": "H261 0.75", "H261": "H260 0.75"}, "bader_charges_e": {"Al177": 2.59, "Mo222": 2.36, "N252": -1.31, "H260": 0.05, "H261": -0.06, "sum over the atoms from the gas": -0.01}, "gap_eV": {"r²SCAN+rVV10": 3.43, "HSE06-D3(BJ)": 4.43}, "dipole_e_Å": 0.14}, {"state": "intermediate 1", "is": "a minimum", "energy_eV": -0.02, "lengths_Å": {"H261–N252": 4.56, "Mo222–H260": 4.89, "H260–H261": 0.74, "Al177–N252": 2.01, "Mo222–N252": 2.16}}, {"state": "the saddle", "is": "a saddle", "energy_eV": 1.2, "lengths_Å": {"H261–N252": 1.69, "Mo222–H260": 1.93, "H260–H261": 0.84, "Al177–N252": 1.94, "Mo222–N252": 2.8}, "angles_deg": {"H260–H261–N252": 173, "Al177–N252–H261": 109, "Mo222–N252–H261": 42, "H261–H260–Mo222": 77, "N252–Mo222–H260": 62}, "imaginary_wavenumber_per_cm": 400, "bonded_neighbours_Å": {"Al177": "O179 1.84, O141 1.91, O161 1.91, O155 1.96, O111 2.33, N252 1.94", "Mo222": "N241 1.74, N227 1.75, H261 1.92, H260 1.93, O141 2.02, O204 2.14", "N252": "C253 1.46, C251 1.46, Al177 1.94", "H260": "H261 0.84, Mo222 1.93", "H261": "H260 0.84, Mo222 1.92"}, "bader_charges_e": {"Al177": 2.59, "Mo222": 2.32, "N252": -1.31, "H260": -0.16, "H261": 0.14}, "gap_eV": {"r²SCAN+rVV10": 2.45, "HSE06-D3(BJ)": 3.31}, "dipole_e_Å": 0.24}, {"state": "intermediate 2", "is": "a minimum", "energy_eV": 0.07, "lengths_Å": {"H261–N252": 1.03, "Mo222–H260": 1.72, "H260–H261": 1.72, "Al177–N252": 2.06, "Mo222–N252": 3.34}}, {"state": "the path's end", "is": "a minimum", "energy_eV": 0.11, "lengths_Å": {"H261–N252": 1.03, "Mo222–H260": 1.73, "H260–H261": 1.65, "Al177–N252": 2.06, "Mo222–N252": 3.31}, "bonded_neighbours_Å": {"Al177": "O179 1.84, O141 1.89, O161 1.91, O155 1.95, O111 2.23, N252 2.06", "Mo222": "H260 1.73, N241 1.74, N227 1.74, O141 2.07, O204 2.19", "N252": "H261 1.03, C251 1.47, C253 1.48, Al177 2.06", "H260": "Mo222 1.73", "H261": "N252 1.03"}, "bader_charges_e": {"Al177": 2.59, "Mo222": 2.23, "N252": -1.21, "H260": -0.37, "H261": 0.39}, "gap_eV": {"r²SCAN+rVV10": 3.53, "HSE06-D3(BJ)": 4.55}, "dipole_e_Å": 0.18}, {"state": "the surface after the step", "is": "a minimum", "lengths_Å": {"Mo222–H260": 1.73}, "bonded_neighbours_Å": {"Al177": "O141 1.82, O179 1.83, O161 1.87, O111 1.91, O155 1.93", "Mo222": "H260 1.73, N241 1.74, N227 1.75, O141 2.04, O204 2.19", "H260": "Mo222 1.73"}, "bader_charges_e": {"Al177": 2.59, "Mo222": 2.21, "H260": -0.38}, "gap_eV": {"r²SCAN+rVV10": 3.67, "HSE06-D3(BJ)": 4.52}, "band_edges_from_the_vacuum_eV": {"r²SCAN+rVV10": {"highest_filled": -5.7, "lowest_empty": -2.03}, "HSE06-D3(BJ)": {"highest_filled": -6.29, "lowest_empty": -1.78}}, "dipole_e_Å": -0.29}, {"state": "the leaving gas", "is": "a molecule of C₂H₇N", "lengths_Å": {"H261–N252": 1.01}, "bonded_neighbours_Å": {"N252": "H261 1.01, C253 1.45, C251 1.45", "H261": "N252 1.01"}, "bader_charges_e": {"N252": -1.03, "H261": 0.34}, "homo_lumo_gap_eV": {"r²SCAN+rVV10": 5.15, "HSE06-D3(BJ)": 5.61}}, {"state": "the settled product", "bonded_neighbours_Å": {"Al177": "O179 1.83, O161 1.89, O141 1.90, O155 1.97, O111 2.29, N241 2.08", "Mo222": "H260 1.69, N227 1.75, N241 1.83, O141 1.97, O204 2.17", "H260": "Mo222 1.69"}, "bader_charges_e": {"Al177": 2.59, "Mo222": 2.21, "H260": -0.28}, "gap_eV": {"r²SCAN+rVV10": 3.56, "HSE06-D3(BJ)": 4.69}, "dipole_e_Å": 0.11}], "vibrations_at_its_top": {"method": "r²SCAN+rVV10, harmonic, with imaginary wavenumbers written as negative", "moving_atoms": "C2H8N", "zero_point_energy_less_the_reactants_eV": 0.14, "wavenumbers_per_cm": [3118, 3074, 2992, 2983, 2945, 2932, 2867, 1680, 1511, 1498, 1490, 1480, 1448, 1420, 1254, 1173, 1139, 1109, 1071, 1054, 960, 925, 516, 456, 426, 336, 316, 267, 259, 199, 165, 106, -384]}, "positions_Å": {"the saddle": "O111 5.06 11.86 13.52; O141 5.49 11.05 15.94; O155 7.36 12.64 14.85; O161 5.92 14.68 14.92; Al177 5.54 12.91 15.54; O179 3.73 13.17 15.42; O204 7.53 9.27 16.65; Mo222 6.21 10.55 17.75; N227 5.24 9.22 18.37; N241 7.53 10.78 18.88; C251 5.06 14.21 18.04; N252 6.00 13.31 17.37; C253 7.35 13.80 17.64; H254 4.03 13.84 17.95; H255 5.12 15.21 17.59; H256 5.30 14.31 19.11; H257 7.56 13.81 18.72; H258 7.47 14.84 17.28; H259 8.10 13.19 17.14; H260 4.93 11.52 18.81; H261 5.33 12.13 18.39", "the surface after the step": "O111 5.02 11.91 13.49; O141 5.52 11.10 15.81; O155 7.37 12.63 14.80; O161 5.90 14.60 14.92; Al177 5.48 12.79 15.12; O179 3.70 13.14 15.35; O204 7.55 9.39 16.74; Mo222 6.15 10.76 17.72; N227 4.85 9.81 18.41; N241 7.25 11.21 18.99; H260 5.48 12.35 17.83"}}, {"sort": "transfer of its hydrogen to the fragment's NtBu", "equation": "Mo(NtBu)₂(NMe₂)* + H₂ → MoH(NtBu)(NHtBu)(NMe₂)*", "reacting_bonds": {"where_the_path's_search_began": "at the grafted Mo, with the molecule's hydrogen going straight to the NtBu", "bonds_to_form": ["H261–N227", "Mo222–H260"], "bonds_to_break": ["H260–H261"]}, "outcome": "One saddle was found on the path.", "values": [{"quantity": "barrier, from the bound molecule to the highest saddle", "eV": {"r²SCAN+rVV10": 1.65, "HSE06-D3(BJ)": 1.83, "optB88-vdW": 1.72, "rev-vdW-DF2": 1.63, "ωB97M-V": 1.82}, "agreement": "The slab's 5 methods with dispersion span 0.20 eV, or 12% of r²SCAN+rVV10's value."}, {"quantity": "energy of the highest saddle, from the reactants apart", "eV": {"r²SCAN+rVV10": 1.56, "HSE06-D3(BJ)": 1.73, "optB88-vdW": 1.62, "rev-vdW-DF2": 1.55, "ωB97M-V": 1.73}, "agreement": "The slab's 5 methods with dispersion agree on the sign, and span 0.18 eV, or 12% of r²SCAN+rVV10's value."}, {"quantity": "reaction energy with all the products on the surface, from the reactants apart", "eV": {"r²SCAN+rVV10": -0.03, "HSE06-D3(BJ)": 0.11, "optB88-vdW": 0.01, "rev-vdW-DF2": -0.01, "ωB97M-V": -0.03}, "agreement": "The slab's 5 methods with dispersion lie on both sides of zero, and span 0.14 eV."}], "notes": ["HSE06-D3(BJ)'s values are less sure, since the program warned of the surface before the step and the path's start (dispersion reference change)."], "states": [{"state": "the saddle", "is": "a saddle", "energy_eV": 1.56, "lengths_Å": {"H261–N227": 1.29, "Mo222–H260": 1.86, "H260–H261": 1.15}, "angles_deg": {"H260–H261–N227": 139, "H261–H260–Mo222": 71}, "imaginary_wavenumber_per_cm": 1313, "bonded_neighbours_Å": {"Mo222": "N241 1.75, N227 1.82, N252 2.18, H261 1.84, H260 1.86, O141 2.00, O204 2.43", "N227": "H261 1.29, C224 1.46, Mo222 1.82", "H260": "Mo222 1.86", "H261": "N227 1.29, Mo222 1.84"}, "bader_charges_e": {"Mo222": 2.35, "N227": -1.08, "H260": -0.31, "H261": 0.28, "sum over the atoms from the gas": -0.02}, "gap_eV": {"r²SCAN+rVV10": 2.82, "HSE06-D3(BJ)": 3.83}, "dipole_e_Å": 0.42}, {"state": "the path's end", "is": "a minimum", "energy_eV": -0.03, "lengths_Å": {"H261–N227": 1.03, "Mo222–H260": 1.74, "H260–H261": 2.98}, "bonded_neighbours_Å": {"Mo222": "H260 1.74, N241 1.74, N227 1.89, N252 2.27, O141 2.00, O204 2.28", "N227": "H261 1.03, C224 1.48, Mo222 1.89", "H260": "Mo222 1.74", "H261": "N227 1.03"}, "bader_charges_e": {"Mo222": 2.34, "N227": -1.09, "H260": -0.36, "H261": 0.43, "sum over the atoms from the gas": 0.07}, "gap_eV": {"r²SCAN+rVV10": 2.64, "HSE06-D3(BJ)": 3.64}, "dipole_e_Å": 0.43}]}], "rates": {"about": "Rates are by transition-state theory, from each named method's energies on r²SCAN+rVV10's structures, with a value for each temperature. The spread is the range of the methods' logarithms. rev-vdW-DF2 and optB88-vdW are close kin, so their agreement shows little. Gases are ideal, with their translation, rigid rotation, symmetry number and spin. Calculated vibrations are r²SCAN+rVV10's harmonic ones, of the whole molecule and of the surface's light atoms that it engages. A small imaginary one counts as real, and any under 50 cm⁻¹ is raised to that. Estimated vibrations come from a rule of ours, which turns a gas's rigid motions into soft vibrations and is fitted to calculated ones, so their prefactors are only typical ones. On 919 calculated states, most of them outside that fit, it misses the free energy's thermal part by 12% on average (about 13-fold in a rate at 280 °C), and by far more with bulky ligands, so it's shifted to match a like calculated state where there is one. Where H₂ meets a precursor's fragment, the estimate for a top or an added product is instead the median of the like calculated ones, which misses those by 7% on average. Every site is taken to cover 0.2 nm², to match the calculated one, to ignore its neighbours and to trap each molecule that strikes it while it's empty. Desorption follows from that by detailed balance. “At once” marks a constant over kT/h, about 10¹³ s⁻¹, where this theory fails and no spread is given. A reaction's rate is how fast an unreacted site is converted for good, if that were its only reaction. A product can fall back until its by-product leaves, or until a further step uses it up, which is assumed to take a second. Only the time that a site spends unreacted is counted, so a rate can exceed that step's. The rate includes the wait for a molecule, so it can't exceed the collisions, and methods that all reach that limit may still differ on the barrier. Tunnelling, other conformers and a weakly bound molecule's free gliding are left out, so the spread isn't the whole error. These are single steps on an ideal face, and not rates of growth.", "celsius": [150, 250, 350, 450], "gas_pressure_Pa": 10, "log10_collisions_with_a_site_per_second": [5.3, 5.2, 5.2, 5.1], "the_whole_molecule": {"vibrations": "calculated", "entropy_of_adsorption_J_per_mol_K_at_250_C_and_1_bar": -76, "desorption": {"log10_rate_constant_per_second": {"r²SCAN+rVV10": ["at once", "at once", 13.0, 13.0], "rev-vdW-DF2": ["at once", "at once", 13.1, 13.0], "optB88-vdW": [12.9, 13.0, 13.0, 12.9], "HSE06-D3(BJ)": [12.9, 12.9, 12.9, 12.9], "ωB97M-V": ["at once", 13.0, 13.0, 13.0], "spread": [null, null, 0.2, 0.1]}}, "log10_share_of_sites_taken_if_it_did_not_react": {"r²SCAN+rVV10": [-7.8, -7.9, -7.9, -7.9], "rev-vdW-DF2": [-7.9, -7.9, -7.9, -7.9], "optB88-vdW": [-7.7, -7.8, -7.8, -7.8], "HSE06-D3(BJ)": [-7.6, -7.7, -7.7, -7.8], "ωB97M-V": [-7.8, -7.8, -7.8, -7.8], "spread": [0.3, 0.2, 0.2, 0.1]}}, "reactions": [{"equation": "Mo(NtBu)₂(NMe₂)* + H₂ → MoH(NtBu)₂* + HNMe₂", "vibrations": "calculated", "over_its_transition_state_from_the_bound_molecule": {"log10_prefactor_per_second_at_250_C": 10.5, "arrhenius_activation_energy_eV_at_250_C": {"r²SCAN+rVV10": 1.29, "rev-vdW-DF2": 1.29, "optB88-vdW": 1.33, "HSE06-D3(BJ)": 1.5, "ωB97M-V": 1.52}, "log10_rate_constant_per_second": {"r²SCAN+rVV10": [-4.9, -1.9, 0.1, 1.5], "rev-vdW-DF2": [-4.9, -2.0, 0.0, 1.4], "optB88-vdW": [-5.4, -2.3, -0.3, 1.2], "HSE06-D3(BJ)": [-7.4, -3.9, -1.6, 0.0], "ωB97M-V": [-7.7, -4.2, -1.8, -0.1], "spread": [2.8, 2.3, 1.9, 1.6]}}, "log10_reverse_rate_constant_per_second": {"r²SCAN+rVV10": [1.5, 3.7, 5.2, 6.3], "rev-vdW-DF2": [2.1, 4.2, 5.6, 6.7], "optB88-vdW": [2.2, 4.2, 5.7, 6.7], "HSE06-D3(BJ)": [-2.0, 0.9, 2.9, 4.3], "ωB97M-V": [-2.6, 0.4, 2.4, 3.9], "spread": [4.8, 3.8, 3.3, 2.8]}, "desorption_of_its_by_product": {"log10_prefactor_per_second_at_250_C": 18.3, "arrhenius_activation_energy_eV_at_250_C": {"r²SCAN+rVV10": 1.09, "rev-vdW-DF2": 0.98, "optB88-vdW": 1.13, "HSE06-D3(BJ)": 1.02, "ωB97M-V": 1.15}, "log10_rate_constant_per_second": {"r²SCAN+rVV10": [5.4, 7.9, 9.5, 10.7], "rev-vdW-DF2": [6.7, 8.9, 10.4, 11.5], "optB88-vdW": [4.8, 7.4, 9.1, 10.4], "HSE06-D3(BJ)": [6.2, 8.5, 10.1, 11.2], "ωB97M-V": [4.6, 7.2, 9.0, 10.3], "spread": [2.1, 1.7, 1.4, 1.2]}}, "log10_chance_that_a_colliding_molecule_reacts_before_it_leaves": {"r²SCAN+rVV10": [-18.0, -15.0, -13.0, -11.5], "rev-vdW-DF2": [-18.1, -15.1, -13.1, -11.6], "optB88-vdW": [-18.3, -15.3, -13.2, -11.7], "HSE06-D3(BJ)": [-20.2, -16.8, -14.5, -12.9], "ωB97M-V": [-20.7, -17.2, -14.8, -13.1], "spread": [2.7, 2.2, 1.8, 1.6]}, "log10_rate_per_site_per_second_if_it_were_the_only_reaction": {"r²SCAN+rVV10": [-12.7, -9.8, -7.8, -6.4], "rev-vdW-DF2": [-12.8, -9.9, -7.9, -6.5], "optB88-vdW": [-13.1, -10.1, -8.1, -6.6], "HSE06-D3(BJ)": [-15.0, -11.6, -9.4, -7.7], "ωB97M-V": [-15.4, -12.0, -9.7, -8.0], "spread": [2.7, 2.2, 1.9, 1.6]}}, {"equation": "Mo(NtBu)₂(NMe₂)* + H₂ → MoH(NtBu)(NHtBu)(NMe₂)*", "note": "By r²SCAN+rVV10 at 350 °C its product mostly falls back, so its rate rests on the assumed further step, and would be higher if that is quicker.", "vibrations": "calculated and estimated", "over_its_transition_state_from_the_bound_molecule": {"log10_prefactor_per_second_at_250_C": 10.5, "log10_rate_constant_per_second": {"r²SCAN+rVV10": [-8.7, -5.0, -2.6, -0.7], "rev-vdW-DF2": [-8.5, -4.9, -2.4, -0.6], "optB88-vdW": [-9.6, -5.7, -3.1, -1.3], "HSE06-D3(BJ)": [-10.9, -6.8, -4.0, -2.0], "ωB97M-V": [-10.8, -6.7, -3.9, -1.9], "spread": [2.4, 1.9, 1.6, 1.4]}}, "log10_rate_per_site_per_second_if_it_were_the_only_reaction": {"r²SCAN+rVV10": [-16.5, -12.9, -11.5, -11.4], "rev-vdW-DF2": [-16.4, -12.8, -11.7, -11.5], "optB88-vdW": [-17.3, -13.5, -11.9, -11.6], "HSE06-D3(BJ)": [-18.5, -14.5, -12.7, -12.3], "ωB97M-V": [-18.5, -14.5, -12.0, -11.4], "spread": [2.1, 1.7, 1.2, 0.9]}}]}, "notes_on_the_results": {"doubts": ["D3's coefficients for Mo switch near these structures, by a step of about 0.13 eV for each such atom, so HSE06-D3(BJ)'s values are less sure."]}, "run_times": ["r²SCAN+rVV10 relaxation, with the learned potential PET-MAD choosing the steps, 5 runs (251 to 259 atoms): 115 to 303 s each on 16 vCPUs (AMD EPYC, Intel Xeon).", "r²SCAN+rVV10 single point, with a search for lower electronic states, 13 runs (251 to 261 atoms): 288 to 1,376 s each on 16 vCPUs (AMD EPYC, Intel Xeon).", "r²SCAN+rVV10 relaxation of a molecule in the DFT code, with the learned potential PET-MAD choosing the steps, 2 runs (2 to 10 atoms): 13 to 71 s each on 8 vCPUs (AMD EPYC, Intel Xeon).", "r²SCAN+rVV10 single point of a molecule in the DFT code, with a search for lower electronic states, 2 runs (2 to 10 atoms): 18 to 31 s each on 8 vCPUs (AMD EPYC, Intel Xeon).", "first guesses at the step's saddles with the learned potential PET-MAD and D3(BJ), 2 runs (261 atoms): 1,072 to 1,106 s each on 16 vCPUs (AMD EPYC).", "searches for saddles and their ends with a learned potential, and not DFT, 6 runs (261 atoms): 9 to 202 s each on one shared H100.", "turning groups about their bonds, with no energies, 2 runs: 4 s each on 4 vCPUs (Intel Xeon).", "checks of the proposed structures with the learned potential PET-MAD and D3(BJ), 2 runs (261 atoms): 503 to 750 s each on 8 vCPUs (AMD EPYC).", "r²SCAN+rVV10 search for saddles and their ends in the DFT code, with the learned potential PET-MAD choosing the steps, 2 runs (261 atoms): 821 to 11,301 s each on 32 vCPUs (AMD EPYC, Intel Xeon).", "anneals by molecular dynamics, and relaxations with a learned potential, and not DFT, 2 runs (251 to 261 atoms): 20 to 41 s each on one shared H100.", "rev-vdW-DF2 single point of a molecule in the DFT code, with a search for lower electronic states, 2 runs (2 to 10 atoms): 10 to 23 s each on 8 vCPUs (AMD EPYC).", "optB88-vdW single point of a molecule in the DFT code, with a search for lower electronic states, 2 runs (2 to 10 atoms): 10 to 23 s each on 8 vCPUs (AMD EPYC).", "HSE06-D3(BJ) single point of a molecule in the DFT code, with a search for lower electronic states, 2 runs (2 to 10 atoms): 9 to 31 s each on 8 vCPUs (AMD EPYC).", "ωB97M-V single point of a molecule in the DFT code, with a search for lower electronic states, 2 runs (2 to 10 atoms): 25 to 60 s each on 8 vCPUs (AMD EPYC).", "rev-vdW-DF2 single point, with a search for lower electronic states, 2 runs (251 to 259 atoms): 136 to 319 s each on 16 vCPUs (Intel Xeon).", "optB88-vdW single point, with a search for lower electronic states, 2 runs (251 to 259 atoms): 150 to 303 s each on 16 vCPUs (Intel Xeon).", "HSE06-D3(BJ) single point, with a search for lower electronic states (259 atoms): 30 s on one H100.", "ωB97M-V single point, with a search for lower electronic states (259 atoms): 99 s on one H100.", "rev-vdW-DF2 single points on 4 structures in the DFT code, with a search for lower electronic states (261 atoms): 760 s on 16 vCPUs (Intel Xeon).", "optB88-vdW single points on 4 structures in the DFT code, with a search for lower electronic states (261 atoms): 538 s on 16 vCPUs (AMD EPYC).", "HSE06-D3(BJ) single points on 4 structures in the DFT code, with a search for lower electronic states (261 atoms): 5,295 s on 16 vCPUs (Intel Xeon).", "a run of the DFT code that needed more memory, 2 runs (251 atoms): 592 to 1,079 s each on 16 vCPUs (Intel Xeon).", "ωB97M-V single points on 4 structures in the DFT code, with a search for lower electronic states (261 atoms): 7,931 s on 32 vCPUs (AMD EPYC).", "rev-vdW-DF2 single points on 3 structures in the DFT code, with a search for lower electronic states (261 atoms): 310 s on 16 vCPUs (AMD EPYC).", "optB88-vdW single points on 3 structures in the DFT code, with a search for lower electronic states (261 atoms): 290 s on 16 vCPUs (AMD EPYC).", "HSE06-D3(BJ) single points on 3 structures in the DFT code, with a search for lower electronic states (261 atoms): 73 s on one H100.", "ωB97M-V single points on 3 structures in the DFT code, with a search for lower electronic states (261 atoms): 253 s on one H100.", "r²SCAN+rVV10 force constants by finite differences in the DFT code, 8 runs (251 to 261 atoms): 263 to 3,114 s each on 16 vCPUs (AMD EPYC, Intel Xeon).", "r²SCAN+rVV10 force constants by finite differences in the DFT code, 2 runs (2 to 10 atoms): 25 to 451 s each on 8 vCPUs (AMD EPYC, Intel Xeon).", "HSE06-D3(BJ) single point, with a search for lower electronic states (251 atoms): 521 s on 16 vCPUs (AMD EPYC).", "ωB97M-V single point, with a search for lower electronic states (251 atoms): 1,068 s on 32 vCPUs (AMD EPYC)."]}